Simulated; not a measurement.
{"formula": "C16H28Cl2Pt", "space_group": "P-1", "property": "Bader charges", "method": {"name": "r²SCAN+rVV10, with Bader's analysis of the density", "program": "our DFT code", "known_error": "In our tests on over 100 crystals, our DFT code's and VASP's mean charges of an element differed by 0.01 e in the median, and by about 0.3 e at most, in perchlorates, where our DFT code's match a calculation with all the electrons."}, "notes": ["Sites are numbered by element in the order of the structure's list, and are given only where an element's atoms differ by 0.05 e or more.", "A Bader charge is not an oxidation state: in a salt it's usually smaller, and in an alloy it also counts how the atoms share the space.", "Our own script averages the atoms' charges, and gives any maximum of the density on a bond between two like atoms of a non-metal or metalloid to those atoms.", "The values leave out spin–orbit coupling.", "The remaining notes are on the crystal's structure and ground state.", "In a crystal of molecules, the gap in r²SCAN+rVV10 was typically 35 to 45% narrower than by G₀W₀ in our tests.", "With spin–orbit coupling a gap in r²SCAN+rVV10 is usually too narrow, so it needn't be nearer the real one than the gap without."], "structure": {"cell": {"a": 5.65, "b": 7.347, "c": 9.827, "alpha": 82.97, "beta": 86.83, "gamma": 73.29}, "sites": [["Pt", "1a", 0, 0, 0], ["C", "2i", 0.0427, 0.4942, 0.7612], ["C", "2i", 0.0731, 0.3236, 0.169], ["C", "2i", 0.124, 0.7339, 0.8947], ["C", "2i", 0.1914, 0.9644, 0.6885], ["C", "2i", 0.2012, 0.6814, 0.5508], ["C", "2i", 0.245, 0.8608, 0.8292], ["C", "2i", 0.254, 0.5068, 0.66], ["C", "2i", 0.3168, 0.8389, 0.5756], ["H", "2i", -0.0068, 1.0157, 0.6713], ["H", "2i", 0.0012, 0.7429, 0.5381], ["H", "2i", 0.105, 0.5374, 0.2908], ["H", "2i", 0.1112, 0.3722, 0.8389], ["H", "2i", 0.1727, 0.2085, 0.2436], ["H", "2i", 0.2087, 0.35, 0.0909], ["H", "2i", 0.2186, 0.6362, 0.98], ["H", "2i", 0.2603, 0.09, 0.6806], ["H", "2i", 0.273, 0.6346, 0.4514], ["H", "2i", 0.3052, 0.376, 0.6092], ["H", "2i", 0.3116, 0.9341, 0.4801], ["H", "2i", 0.4178, 0.5011, 0.7169], ["H", "2i", 0.4211, 0.858, 0.8698], ["H", "2i", 0.5134, 0.7738, 0.5979], ["Cl", "2i", 0.3355, 0.8598, 0.1398]], "relaxed_in": "r²SCAN+rVV10", "starting_structure": "a measured one from the Crystallography Open Database"}, "values": {"mean_charges_e": {"Pt": 0.56, "C": -0.01, "H": 0.02, "Cl": -0.51}, "charges_of_unlike_sites_e": {"C1": 0.02, "C2": 0.03, "C3": -0.1, "C4": 0.02, "C5": 0.02, "C6": -0.1, "C7": 0.02, "C8": 0.03, "H1": 0.04, "H2": -0.01, "H3": 0.01, "H4": 0.01, "H5": 0.02, "H6": 0.02, "H7": 0.08, "H8": 0.02, "H9": 0.01, "H10": -0.01, "H11": 0.0, "H12": 0.0, "H13": 0.1, "H14": -0.01}, "mean_basin_volumes_Å3": {"Pt": 20.2, "C": 8.3, "H": 6.3, "Cl": 29.4}}, "ground_state": {"method": "r²SCAN+rVV10", "program": "our DFT code", "energy_above_hull_meV_per_atom": 69, "magnetic_order": "none"}, "notes_on_the_results": {"notes": ["The remaining notes are on the crystal's structure and ground state.", "Its volume ends 8% smaller than in the measured structure from which it began. The calculation leaves out thermal and zero-point expansion."]}, "run_times": {"this_property": ["Our DFT code, r²SCAN+rVV10 single point with Bader charges (47 atoms, 105 k-points): 21 s on 16 vCPUs (AMD EPYC)."]}}